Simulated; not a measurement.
{"material": "Ga0.75Sc0.25N with In on 8.33% of the cation sites, stress-free", "series": ["Wurtzites with 4 In on cation sites, in a cell of 48 formula units, stress-free: the host changes", "Ga0.75Sc0.25N with 4 X on cation sites, in a cell of 48 formula units, stress-free: the element X changes", "Ga0.75Sc0.25N with n In on cation sites, in a cell of 48 formula units, stress-free: the number n changes"], "method": "Plane-wave PAW DFT in our DFT code, with static nuclei, in a neutral periodic cell of 48 formula units, Ga32Sc12In4N48. Structures were searched with the learned potential PET-MAD, which also proposed the steps, and relaxed on r²SCAN+rVV10's forces at the k-point (¼, ¼, ¼). Values in r²SCAN, PBEsol and LDA are each relaxed again in that functional, on its own lattice, and HSE06's are single points on the r²SCAN+rVV10 structures. Energies, gaps and charges are taken on four k-points that include Γ, after a search for lower electronic states, which also tries spin in the main method, and in the others if the gap is narrow. A gap is between the last filled and the first empty level there, a defect's included. The smooth cutoff is centred at 570 eV, or 510 eV in HSE06. The cell's size and c/a are free, and it keeps its hexagonal shape. The cations are in one fixed quasi-random arrangement. Coordinations are Hoppe's effective ones, with their weighted bond lengths. The dopants' and vacancies' sites aren't searched again in the reversed state, so it can differ in energy. Uniform reversal is a climbing elastic band on which the columns of atoms along c are held in step. The atoms are otherwise free. A barrier is its top over the starting state. That top wasn't tested for a second unstable direction, so a lower way may lie beside it. The polarisation is half the charge that a reversal moves along c, by Berry phases. Those phases, and the images' and the reversed state's energies, are at (¼, ¼, ¼). The steepest slope is the field along c at which the band's own path would run downhill throughout. Nothing is relaxed in a field, so it only estimates the intrinsic coercive field. Real films switch by nuclei and moving walls, at lower fields. The free path holds no atoms, and its barrier depends on the cell's size. It was searched with PET-MAD, on which its way between the saddles rests. The other methods have only the saddle that is highest in the main one.", "known_errors": ["The checks against measurements give mean differences, for r²SCAN+rVV10 unless another method is named. Our marks were set beforehand. A value's is in brackets, and changes between compositions or stresses have to be within 50% of their size, with 80% going the right way.", "The polarisation, against the remanent one of AlScN, AlBN, AlYN, AlGdN, GaScN and ZnMgO films: 7% off on 15 values (mark 10%); the changes are 37% off; 6 of 6 go the right way. This met our marks.", "The steepest slope of a uniform reversal's energy against its polarisation, in stress-free cells, against alloy films' coercive fields: 4.0 times as large on 9 values (mark 50%). This missed our marks. In clamped AlScN it's 6 times. Films switch by nuclei and moving walls.", "That slope's relative changes, against those of coercive fields: the changes are 39% off; 12 of 14 go the right way. This met our marks.", "Barriers have no measured values. Other dopants weren't checked, nor the effects of vacancies.", "VASP's r²SCAN+rVV10 differs by 1% on 6 barriers (of 228 meV per formula unit on average).", "In undoped crystals, on 24 barriers (of 409 meV per formula unit on average), the differences from the RPA are 3% for r²SCAN+rVV10, 4% for r²SCAN, 8% for PBEsol, 4% for LDA and 2% for HSE06.", "The free path is searched twice, the second time harder, and the lower sound one is kept. ", "Our DFT code warns that the Berry phases' mesh is coarse, but 2×2×4 k-points changed 7 polarisations by 0.2% at most.", "Another quasi-random arrangement of the dopants changed 12 uniform barriers by 4% on average, and 19 meV per formula unit at most."], "starting_state": {"r²SCAN+rVV10": {"a_A": 3.295, "c_A": 5.239, "c_over_a": 1.59, "mean_u": 0.3835, "least_and_most_buckling_of_a_column_A": [0.48, 0.69], "volume_per_cation_site_A3": 24.63, "by_element": {"Ga": {"coordination": 4.0, "bond_A": 1.959, "bader_charge_e": 1.65}, "In": {"coordination": 4.0, "bond_A": 2.127, "bader_charge_e": 1.55}, "Sc": {"coordination": 4.0, "bond_A": 2.08, "bader_charge_e": 1.9}, "N": {"coordination": 3.9, "bond_A": 1.992, "bader_charge_e": -1.7}}}, "gap_eV": {"r²SCAN+rVV10": 2.53, "HSE06": 3.33}}, "uniform_reversal": {"by the layered hexagonal structure": {"motion": "Each buckled layer flattens, and buckles the other way.", "barrier_meV_per_formula_unit": {"r²SCAN+rVV10": 259.6, "r²SCAN": 270.1, "PBEsol": 241.9, "LDA": 245.9, "HSE06": 269.5}, "polarisation_uC_per_cm2": {"r²SCAN+rVV10": 119.5, "r²SCAN": 119.2, "PBEsol": 119.6, "LDA": 121.8}, "steepest_slope_as_a_field_there_and_back_MV_per_cm": {"r²SCAN+rVV10": [24.4, 24.1], "r²SCAN": [25.3, 25.3], "PBEsol": [22.8, 23.0], "LDA": [23.3, 23.3]}, "reversed_state's_energy_meV_per_formula_unit": {"r²SCAN+rVV10": 6.2, "r²SCAN": 5.9, "PBEsol": 5.1, "LDA": 5.6}, "r²SCAN+rVV10": {"anions'_mean_travel_against_the_cations_A": 1.226, "effective_charge_of_an_anion_over_that_travel_e": -3.0, "images": {"charge_switched_uC_per_cm2": [0.0, 6.7, 16.5, 30.5, 51.7, 82.6, 120.6, 157.4, 187.7, 208.9, 222.9, 232.5, 238.9], "energy_meV_per_formula_unit": [0.0, 11.5, 45.5, 97.5, 163.1, 229.5, 259.6, 231.0, 167.1, 102.3, 51.1, 17.7, 6.2], "largest_force_left_eV_per_A": 0.03}}, "top": {"r²SCAN+rVV10": {"a_A": 3.448, "c_A": 4.605, "c_over_a": 1.336, "mean_u": 0.5013, "least_and_most_buckling_of_a_column_A": [-0.01, 0.0], "volume_per_cation_site_A3": 23.71, "by_element": {"Ga": {"coordination": 3.9, "bond_A": 1.987, "bader_charge_e": 1.68}, "In": {"coordination": 4.6, "bond_A": 2.166, "bader_charge_e": 1.62}, "Sc": {"coordination": 4.6, "bond_A": 2.123, "bader_charge_e": 1.9}, "N": {"coordination": 4.0, "bond_A": 2.031, "bader_charge_e": -1.73}}}, "gap_eV": {"r²SCAN+rVV10": 1.85, "HSE06": 2.61}}}}, "lowest_free_path_found": {"search": "PET-MAD relaxed 10 paths, towards 1 reversed state. The one that was kept, by its r²SCAN+rVV10 top, began as the route by the layered hexagonal structure, taken by single columns. It has 21 high summits in PET-MAD, of which r²SCAN+rVV10 refined 1.", "barrier_meV_per_formula_unit": {"r²SCAN+rVV10": 90.3, "r²SCAN": 85.6, "PBEsol": 84.2, "LDA": 89.8, "HSE06": 82.9}, "r²SCAN+rVV10": {"barrier_eV_per_cell": 4.33, "barrier_over_the_lowest_uniform_one": 0.35, "columns_at_the_top": {"under a fifth of the way": 8, "on their way": 1, "over four fifths of the way": 15}}, "top": {"r²SCAN+rVV10": {"a_A": 3.313, "c_A": 5.279, "c_over_a": 1.593, "mean_u": 0.5377, "least_and_most_buckling_of_a_column_A": [-0.69, 0.7], "volume_per_cation_site_A3": 25.1, "by_element": {"Ga": {"coordination": 3.9, "bond_A": 1.955, "bader_charge_e": 1.65}, "In": {"coordination": 3.9, "bond_A": 2.123, "bader_charge_e": 1.55}, "Sc": {"coordination": 4.0, "bond_A": 2.082, "bader_charge_e": 1.9}, "N": {"coordination": 3.8, "bond_A": 1.989, "bader_charge_e": -1.7}}}, "gap_eV": {"r²SCAN+rVV10": 2.31, "HSE06": 3.11}}}, "changes": {"from": "GaN with Sc on 25% of the cation sites, stress-free", "the barrier to uniform reversal by the layered hexagonal structure, in meV per formula unit": {"r²SCAN+rVV10": -8.6, "r²SCAN": -8.7, "PBEsol": -6.4, "LDA": -6.2, "HSE06": -6.6, "methods_agree_on_the_sign": "yes"}, "the barrier on the lowest free path found, in meV per formula unit": {"r²SCAN+rVV10": -5.1, "r²SCAN": -5.1, "PBEsol": -4.5, "LDA": -4.6, "HSE06": -5.2, "methods_agree_on_the_sign": "yes"}, "the polarisation that reverses by the layered hexagonal structure, in μC/cm²": {"r²SCAN+rVV10": -1.9, "r²SCAN": -1.9, "PBEsol": -1.9, "LDA": -1.9, "methods_agree_on_the_sign": "yes"}}, "r²SCAN+rVV10_structure_at_the_top_by_the_layered_hexagonal_structure": {"cell_A": [[10.344, 0.0, 0.0], [0.0, 11.944, 0.0], [0.0, 0.0, 9.21]], "fractional_positions": {"Ga": "0.9982 0.0034 0.9704; 0.1611 0.2489 0.9711; 0.0016 0.1623 0.2254; 0.1695 0.4095 0.2223; 0.9967 0.9985 0.4702; 0.1607 0.2466 0.4701; 0.9940 0.1601 0.7160; 0.0004 0.4976 0.9746; 0.1632 0.9229 0.2197; 0.9971 0.4989 0.4669; 0.1636 0.7532 0.4712; 0.9947 0.6728 0.7181; 0.1607 0.9182 0.7199; 0.3316 0.1689 0.2205; 0.4959 0.4098 0.2242; 0.5054 0.2462 0.4738; 0.3314 0.5010 0.9691; 0.5020 0.7511 0.9695; 0.5012 0.9221 0.2186; 0.5040 0.7548 0.4710; 0.5041 0.9180 0.7222; 0.8405 0.2445 0.9756; 0.6679 0.1621 0.2202; 0.6696 0.9989 0.4697; 0.8320 0.2426 0.4661; 0.6706 0.1599 0.7232; 0.8345 0.7536 0.9718; 0.8363 0.9227 0.2239; 0.6671 0.5004 0.4670; 0.8338 0.7546 0.4695; 0.6733 0.6770 0.7154; 0.8351 0.9179 0.7175", "In": "0.1619 0.4159 0.7197; 0.0015 0.6686 0.2227; 0.8328 0.4131 0.7184; 0.6674 0.5052 0.9743", "Sc": "0.1589 0.7525 0.9673; 0.3284 0.9991 0.9713; 0.5028 0.2493 0.9745; 0.3334 0.9976 0.4684; 0.3305 0.1674 0.7193; 0.5064 0.4169 0.7178; 0.3365 0.6696 0.2208; 0.3312 0.4957 0.4675; 0.3368 0.6739 0.7167; 0.6734 0.9957 0.9721; 0.8335 0.4083 0.2246; 0.6655 0.6732 0.2266", "N": "0.0003 0.0010 0.2231; 0.1663 0.2458 0.2209; 0.9997 0.1621 0.4654; 0.1547 0.4091 0.4667; 0.9977 0.9995 0.7185; 0.1504 0.2406 0.7214; 0.0001 0.1656 0.9770; 0.1667 0.4173 0.9758; 0.0094 0.4913 0.2235; 0.1735 0.7639 0.2150; 0.0004 0.6667 0.4719; 0.1561 0.9140 0.4712; 0.9968 0.5148 0.7189; 0.1566 0.7558 0.7254; 0.9866 0.6601 0.9696; 0.1546 0.9234 0.9697; 0.3322 0.0043 0.2224; 0.4997 0.2451 0.2218; 0.3331 0.1745 0.4754; 0.5094 0.4093 0.4747; 0.3326 0.9916 0.7195; 0.5131 0.2420 0.7273; 0.3239 0.1719 0.9659; 0.4881 0.4188 0.9691; 0.3330 0.4903 0.2286; 0.4995 0.7635 0.2250; 0.3325 0.6758 0.4705; 0.5102 0.9165 0.4701; 0.3373 0.5038 0.7108; 0.5129 0.7578 0.7164; 0.3394 0.6644 0.9696; 0.4989 0.9100 0.9719; 0.6679 0.9994 0.2197; 0.8344 0.2365 0.2313; 0.6656 0.1616 0.4664; 0.8314 0.4142 0.4674; 0.6693 0.9980 0.7233; 0.8324 0.2356 0.7114; 0.6809 0.1686 0.9778; 0.8445 0.4066 0.9764; 0.6549 0.4947 0.2252; 0.8316 0.7646 0.2304; 0.6679 0.6671 0.4692; 0.8329 0.9197 0.4727; 0.6667 0.5174 0.7177; 0.8351 0.7564 0.7117; 0.6695 0.6823 0.9732; 0.8458 0.9126 0.9699"}}, "run_times": ["one route's r²SCAN+rVV10 relaxations and elastic bands in our DFT code, with starts and steps from PET-MAD (96 atoms): 428 s on 8 vCPUs (AMD EPYC).", "a search for paths with PET-MAD, and its r²SCAN+rVV10 saddles in our DFT code, 2 runs (96 atoms): 6,583 to 15,207 s each on 8 vCPUs (Intel Xeon).", "r²SCAN+rVV10 single points in our DFT code, with a search for lower electronic states and Bader charges (96 atoms): 1,513 s on 8 vCPUs (Intel Xeon).", "the phases, bands and saddle relaxed again in r²SCAN, in our DFT code, with steps from PET-MAD (96 atoms): 570 s on 8 vCPUs (AMD EPYC).", "r²SCAN single points in our DFT code, with a search for lower electronic states (96 atoms): 539 s on 8 vCPUs (Intel Xeon).", "the phases, bands and saddle relaxed again in PBEsol, in our DFT code, with steps from PET-MAD (96 atoms): 450 s on 8 vCPUs (Intel Xeon).", "PBEsol single points in our DFT code, with a search for lower electronic states (96 atoms): 160 s on 8 vCPUs (Intel Xeon).", "the phases, bands and saddle relaxed again in LDA, in our DFT code, with steps from PET-MAD (96 atoms): 307 s on 8 vCPUs (AMD EPYC).", "LDA single points in our DFT code, with a search for lower electronic states (96 atoms): 72 s on 8 vCPUs (AMD EPYC).", "HSE06 single points in our DFT code, with a search for lower electronic states (96 atoms): 2,184 s on 16 vCPUs (Intel Xeon 6975P-C).", "r²SCAN+rVV10 single points in our DFT code, with a search for lower electronic states and Berry phases (96 atoms): 1,201 s on 8 vCPUs (Intel Xeon).", "r²SCAN single points in our DFT code, with a search for lower electronic states and Berry phases (96 atoms): 1,382 s on 8 vCPUs (Intel Xeon).", "PBEsol single points in our DFT code, with a search for lower electronic states and Berry phases (96 atoms): 289 s on 8 vCPUs (Intel Xeon).", "LDA single points in our DFT code, with a search for lower electronic states and Berry phases (96 atoms): 921 s on 8 vCPUs (Intel Xeon)."]}